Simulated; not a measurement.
{"formula": "BaPt2Ge2", "space_group": "C2/c", "property": "relaxed structure and formation energy", "method": {"name": "r²SCAN", "program": "our DFT code", "known_error": "On alloys and other crystals with few anions or none in our tests, it missed measured formation enthalpies by 0.05 eV per atom and volumes by 1.5% on average. Its competing phases and elements may have used any of our builds. Put on one zero, their energies agreed within 0.13 meV per atom in nine of ten, but about one magnetic run in fifty ended in another state."}, "notes": ["A learned potential took the relaxation's first steps, and DFT finished it. No distortion of lower symmetry was looked for, except any that an order of spins or orbitals brings, so the crystal may be unstable against one.", "The values with spin–orbit coupling rest on a further run, with no atom moved. All the others leave it out. In our tests on six compounds, our DFT code and VASP differed by 0.01 eV per atom on average in the coupling's effect on the formation energy.", "The hull is built from a list of measured and predicted phases of these elements, in the same method. Most of those were relaxed by a learned potential and then loosely by DFT, which in a few left the potential's cell as it was.", "In our tests the cohesive energies of 22 transition metals missed by 0.4 eV per atom on average, and a compound carries its elements' errors in proportion.", "The states at the Fermi level are averaged over about 0.1 eV.", "The formation energy is relative to bcc Ba, fcc Pt and diamond Ge."], "values": {"formation_energy_eV_per_atom": -0.851, "energy_above_hull_meV_per_atom": 0, "cohesive_energy_eV_per_atom": 5.08, "band_gap_eV": 0.0, "states_at_fermi_level_per_eV_per_atom": 0.33, "unenhanced_sommerfeld_coefficient_mJ_per_K2_per_mol_of_atoms": 0.78, "density_g_per_cm3": 9.6, "volume_Å3_per_atom": 23.27, "magnetic_order": "none", "formation_energy_with_spin_orbit_eV_per_atom": -0.83, "band_gap_with_spin_orbit_eV": 0.0, "states_at_fermi_level_with_spin_orbit_per_eV_per_atom": 0.32, "dimensions_of_bonding": 3, "is_polar": false, "nearest_neighbours_Å": {"Pt–Ge": 2.41, "Ba–Ge": 3.45}, "neighbours": {"Ba": "10 Ge at 3.45 to 4.19 Å, 10 Pt at 3.51 to 4.13 Å and 2 Ba at 4.34 Å", "Pt": "4 Ge at 2.41 to 2.52 Å, 2 Pt at 2.86 and 3.14 Å and 3 Ba (1 at 3.51, 1 at 3.73 and 1 at 3.81 Å)", "Ge": "4 Pt at 2.41 to 2.52 Å, 2 Ge at 2.89 and 3.83 Å and 4 Ba at 3.45 to 3.98 Å [1 more Ba at 4.19 Å]"}, "lowest_mixture_of_other_formulas": [{"formula": "BaPtGe", "space_group": "P2_13", "share_of_atoms": 0.6, "formation_energy_eV_per_atom": -1.021, "structure_is_from": "the Materials Project"}, {"formula": "PtGe", "space_group": "Pnma", "share_of_atoms": 0.4, "formation_energy_eV_per_atom": -0.471, "structure_is_from": "the Materials Project"}], "energy_above_that_mixture_meV_per_atom": -50}, "structure": {"cell": {"a": 11.343, "b": 6.993, "c": 8.005, "beta": 132.87}, "sites": [["Ba", "4e", 0, 0.1206, 0.25], ["Pt", "8f", 0.1165, 0.3965, 0.7077], ["Ge", "8f", 0.179, 0.3466, 0.0733]], "relaxed_in": "r²SCAN", "before_relaxation": {"source": "a calculated one from the Alexandria database", "space_group": "C2/c", "cell": {"a": 11.54, "b": 6.991, "c": 8.127, "beta": 133.07}, "sites": [["Ba", "4e", 0, 0.1225, 0.25], ["Pt", "8f", 0.1156, 0.3957, 0.7075], ["Ge", "8f", 0.1794, 0.3485, 0.0729]]}}, "notes_on_the_results": {"notes": ["Another structure of this formula, one built by analogy with a form of CaPt₂Ge₂, in space group P2_1/m, lies 47 meV per atom above the crystal.", "The relaxed crystal is itself among the listed phases, one from OQMD.", "No lower state came from starting with parallel spins."]}, "run_times": {"relaxation_and_ground_state": ["The learned potential PET-MAD, first guess at the structure, which DFT may not use (10 atoms): 14 s on 4 vCPUs (AMD EPYC).", "Our DFT code, r²SCAN single point, 2 runs (10 atoms): 14 s (45 k-points, spin-polarised) and 16 s (144 k-points, light settings) on 4 vCPUs (AMD EPYC).", "Our DFT code, r²SCAN single point, 3 runs (10 atoms): from 9 s (144 k-points, spin-polarised, light settings) to 10 s (360 k-points) on 16 vCPUs (AMD EPYC), summing to 28 s.", "Our DFT code, r²SCAN relaxation (10 atoms, 180 k-points, 7 steps): 19 s on 16 vCPUs (AMD EPYC).", "Our DFT code, r²SCAN single point with band energies (10 atoms, 192 k-points, bands at 282 k-points): 19 s on 16 vCPUs (AMD EPYC).", "Our DFT code, r²SCAN single point with density of states (10 atoms, 100 k-points, 800-point k-mesh for the density of states): 14 s on 16 vCPUs (AMD EPYC).", "Our DFT code, r²SCAN+SOC single point with density of states (10 atoms, 100 k-points, 800-point k-mesh for the density of states): 69 s on 16 vCPUs (AMD EPYC).", "Together these used 43 vCPU-minutes."]}}